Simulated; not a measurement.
{"formula": "C15H14O5S", "space_group": "P-1", "property": "band gap", "method": {"name": "HSE06, without phonons or spin–orbit coupling, but for the values that name the coupling", "program": "dft", "known_error": ""}, "notes": ["Coordinates of k are in the reciprocal axes of the conventional cell."], "caution": "The crystal's structure or ground state is in some doubt; see the notes after the results.", "structure": {"cell": {"a": 7.682, "b": 8.653, "c": 11.069, "alpha": 98.67, "beta": 103.93, "gamma": 105.7}, "sites": [["C", "2i", 0.0188, 0.2969, 0.0953], ["C", "2i", 0.0407, 0.5838, 0.7123], ["C", "2i", 0.0658, 0.3428, 0.2286], ["C", "2i", 0.1403, 0.675, 0.9784], ["C", "2i", 0.1384, 0.2209, 0.0339], ["C", "2i", 0.1733, 0.0146, 0.3798], ["C", "2i", 0.1979, 0.5569, 0.7884], ["C", "2i", 0.2552, 0.9174, 0.461], ["C", "2i", 0.2502, 0.603, 0.9214], ["C", "2i", 0.2961, 0.7804, 0.4067], ["C", "2i", 0.2934, 0.9673, 0.5934], ["C", "2i", 0.3727, 0.6909, 0.4857], ["C", "2i", 0.3724, 0.879, 0.6739], ["C", "2i", 0.3483, 0.0391, 0.8577], ["C", "2i", 0.4082, 0.739, 0.6167], ["H", "2i", 0.0027, 0.5484, 0.6091], ["H", "2i", 0.0677, 0.1679, 0.9324], ["H", "2i", 0.1448, 0.1206, 0.4317], ["H", "2i", 0.178, 0.7109, 0.0819], ["H", "2i", 0.1877, 0.3201, 0.2861], ["H", "2i", 0.1721, 0.1261, 0.0811], ["H", "2i", 0.2669, 0.7451, 0.3041], ["H", "2i", 0.2732, 0.3146, 0.0452], ["H", "2i", 0.1949, 0.0044, 0.8171], ["H", "2i", 0.2639, 0.0768, 0.6322], ["H", "2i", 0.3739, 0.5828, 0.9789], ["H", "2i", 0.404, 0.5823, 0.4474], ["H", "2i", 0.3831, 0.0424, 0.9593], ["H", "2i", 0.4171, 0.1597, 0.8428], ["O", "2i", 0.1372, 0.9846, 0.2637], ["O", "2i", 0.2331, 0.383, 0.5879], ["O", "2i", 0.4169, 0.9161, 0.802], ["O", "2i", 0.4687, 0.4231, 0.7977], ["O", "2i", 0.4866, 0.6497, 0.6961], ["S", "2i", 0.3427, 0.4824, 0.7133]], "relaxed_in": "r²SCAN+rVV10", "starting_structure": "a measured one from the Crystallography Open Database"}, "values": {"band_gap_eV": 3.56, "gap_type": "indirect, but nearly direct", "valence_top_at": "zone-boundary point k = (−0.5, 0.5, 0.5)", "conduction_bottom_at": "zone-boundary point k = (0.5, −0.5, 0)", "least_direct_gap_eV": 3.57, "least_direct_gap_at": "zone-boundary point k = (−0.5, 0.5, 0.5)", "band_gap_with_spin_orbit_eV": 3.56}, "ground_state": {"method": "r²SCAN+rVV10", "program": "dft", "energy_above_hull_meV_per_atom": 246, "band_gap_eV": 2.72, "magnetic_order": "none"}, "notes_on_the_results": {"notes": ["Spin–orbit coupling doesn't change the gap in r²SCAN on this structure, and so is taken not to change HSE06's.", "The remaining notes are on the crystal's structure and ground state.", "The crystal's relaxation moved far from the starting structure.", "Its volume ends 7% smaller than in the measured structure from which it began. The calculation leaves out thermal and zero-point expansion."]}, "run_times": {"this_property": ["HSE06 single point with band energies (70 atoms, 18 k-points, bands at 6 k-points): 71 s on 32 vCPUs (Intel Xeon).", "r²SCAN single point, 2 runs (70 atoms): 13 s (18 k-points) and 52 s (60 k-points) on 16 vCPUs (Intel Xeon).", "r²SCAN single point with band energies, 2 runs (70 atoms, 18 k-points): 17 s (bands at 60 k-points) and 84 s (bands at 78 k-points) on 16 vCPUs.", "r²SCAN+SOC single point with band energies (70 atoms, 18 k-points, with a search for the band edges over many further k-points): 27 s on 16 vCPUs (AMD EPYC).", "Together these used 89 vCPU-minutes.", "Of these, the runs added for a study of the band edges with spin–orbit coupling (methods run: r²SCAN, r²SCAN+SOC) used 51 vCPU-minutes.", "A calculation may also rest on runs that weren't added for it."]}}